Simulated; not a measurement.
{"formula": "K5PuF9", "space_group": "Cmc2_1", "property": "relaxed structure and formation energy", "method": {"name": "r²SCAN+U (U = 1 eV on Pu)", "program": "dft", "known_error": "On 18 oxides and halides of Np and Pu in our tests, each left out of the fit of its elements' energies, it missed measured formation enthalpies by 0.04 eV per atom on average, but, partly against estimated enthalpies, it put some halides 0.05 to 0.27 too low."}, "notes": ["A learned potential took the relaxation's first steps, and DFT finished it. No distortion of lower symmetry was looked for, except any that an order of spins or orbitals brings, so the crystal may be unstable against one.", "The values with spin–orbit coupling rest on a further run, with no atom moved and the spins started along c. All the others leave it out.", "The hull is built from a list of measured and predicted phases of these elements, in the same method. Most of those were relaxed by a learned potential and then loosely by DFT, which in a few left the potential's cell as it was.", "The energies of the metals with a U, and of O₂, F₂ and Cl₂, each have a shift that is fitted to measured formation enthalpies.", "The density takes Pu's mass number as 244.", "A label such as K1 counts that element's sites, in the structure's order.", "The formation energy is relative to bcc K, Pu's fitted energy and F₂'s fitted energy.", "Our list of phases has no other structure of this formula, so none was compared.", "The moments on plutonium are the spins alone, without the orbital moment, which opposes the spin and is usually as large or larger. The real moments on plutonium, and their order, may be quite different, or they may vanish.", "Plutonium has no stable isotope, so this crystal is radioactive.", "The formation energy isn't corrected for spin–orbit coupling.", "In our tests on NpO₂ and PuO₂, the gap in r²SCAN+U was 0.9 to 1.4 eV too narrow (against the measured gaps in McCleskey et al., J. Appl. Phys. 113, 013515, 2013).", "With spin–orbit coupling a gap in r²SCAN+U is usually too narrow, so it needn't be nearer the real one than the gap without.", "r²SCAN+U can choose the wrong magnetic order, or give one to a crystal that really has none."], "caution": "Some of these results are doubtful; see the notes after them.", "values": {"formation_energy_eV_per_atom": -3.341, "energy_above_hull_meV_per_atom": 0, "band_gap_eV": 2.67, "gap_is_direct": true, "least_direct_gap_eV": 2.67, "density_g_per_cm3": 3.95, "volume_Å3_per_atom": 17.13, "magnetic_order": "ferromagnetic", "kind_of_order_is_decided_in_this_method": false, "net_moment_μB_per_formula_unit": 4.0, "band_gap_with_spin_orbit_eV": 2.54, "dimensions_of_bonding": 3, "is_polar": true, "nearest_neighbours_Å": {"Pu–F": 2.24, "K–F": 2.57}, "neighbours": {"K1": "8 F (7 at 2.58 to 2.97 and 1 at 3.45 Å)", "K2 and K3": "8 F at 2.57 to 3.06 Å", "Pu": "8 F at 2.24 to 2.36 Å [PuF₈ triangular dodecahedron]", "F1": "6 K at 2.57 to 2.89 Å", "F2": "1 Pu at 2.36 Å and 5 K (2 at 2.61, 2 at 2.77 and 1 at 2.97 Å)", "F3": "1 Pu at 2.36 Å and 5 K (2 at 2.65, 2 at 2.78 and 1 at 3.45 Å)", "F4, F5, F6 and F7": "1 Pu at 2.24 to 2.26 Å and 4 K at 2.58 to 3.06 Å"}, "shortest_distances_of_other_pairs_Å": {"K–K": 3.45, "K–Pu": 3.73}, "lowest_mixture_of_other_formulas": [{"formula": "K2PuF6", "space_group": "Immm", "share_of_atoms": 0.6, "formation_energy_eV_per_atom": -3.601, "structure_is_by_analogy": true}, {"formula": "KF", "space_group": "Fm-3m", "share_of_atoms": 0.4, "formation_energy_eV_per_atom": -2.939, "structure_is_from": "the Materials Project"}], "energy_above_that_mixture_meV_per_atom": -5}, "structure": {"cell": {"a": 7.834, "b": 12.648, "c": 10.374}, "sites": [["K", "4a", 0, 0.0807, 0], ["K", "8b", 0.2406, 0.1409, 0.3407], ["K", "8b", 0.25, 0.3977, 0.1908], ["Pu", "4a", 0, 0.3389, 0.54], ["F", "4a", 0, 0.0204, 0.2504], ["F", "4a", 0, 0.154, 0.5134], ["F", "4a", 0, 0.2522, 0.7418], ["F", "4a", 0, 0.3026, 0.3278], ["F", "4a", 0, 0.4575, 0.7008], ["F", "8b", 0.182, 0.4652, 0.469], ["F", "8b", 0.2328, 0.2205, 0.0673]], "relaxed_in": "r²SCAN+U (U = 1 eV on Pu)", "before_relaxation": {"source": "a guess, made by putting other elements into another crystal's structure, and relaxing or resizing it with learned potentials", "space_group": "Cmc2_1", "cell": {"a": 7.775, "b": 12.655, "c": 10.481}, "sites": [["K", "4a", 0, 0.0743, 0], ["K", "8b", 0.2413, 0.1406, 0.3367], ["K", "8b", 0.2458, 0.396, 0.1867], ["Pu", "4a", 0, 0.3393, 0.5372], ["F", "4a", 0, 0.0161, 0.2504], ["F", "4a", 0, 0.1537, 0.5103], ["F", "4a", 0, 0.2545, 0.7366], ["F", "4a", 0, 0.303, 0.3288], ["F", "4a", 0, 0.4571, 0.6956], ["F", "8b", 0.1781, 0.4678, 0.4679], ["F", "8b", 0.2309, 0.2181, 0.0629]]}}, "notes_on_the_results": {"notes": ["The lowest orders that were compared lie within 1 meV per magnetic atom of each other, so in this method the crystal would order only below about 10 K, if at all, unless other pairs of spins couple more strongly.", "The relaxed crystal is itself among the listed phases, one built by analogy with a form of K₅ThF₉.", "The magnetic order is undecided, since the lowest states are too close to rank with confidence.", "Occupations of the f shells' natural orbitals, out of 1 for each spin, with U = 1 eV on Pu: Pu, majority 0.99 × 4, 0.11, 0.08 × 2 and minority 0.09, 0.07, 0.06, 0.05 × 2, 0.04, 0.03. These 5f orbitals are found without spin–orbit coupling, which would mix them, so the real states are combinations of them.", "The electrons with a U may settle in several states, and this is the lowest that a search found in this cell.", "The band gap is direct, at the zone-boundary point k = (0, 1, 0). Both edges of the gap belong to the majority spin. The conduction bands are as low at the zone-boundary point k = (0.5, 0.5, 0), to within 0.01 eV. Here k is in the reciprocal axes of the conventional cell."]}, "run_times": {"relaxation_and_ground_state": ["The learned potential PET-OMat, first guess at the structure, which DFT may not use (30 atoms): 11 s on 4 vCPUs (AMD EPYC).", "r²SCAN+U single point, 12 runs (spin-polarised): from 31 s (30 atoms, 16 k-points, light settings) to 4.5 min (30 atoms, 96 k-points) on 16 vCPUs (Intel Xeon), summing to 18 min.", "r²SCAN+U single point, 6 runs (30 atoms, spin-polarised, light settings): from 87 s (16 k-points) to 3.2 min (24 k-points) on 4 vCPUs (Intel Xeon), summing to 13 min.", "r²SCAN+U search for the lowest filling of the orbitals, 2 runs (30 atoms, 8 k-points, spin-polarised, light settings): 2.7 to 8.2 min each on 4 vCPUs (Intel Xeon).", "r²SCAN+U relaxation (30 atoms, 3×3×3 k-mesh, spin-polarised, 6 steps): 5.1 min on 16 vCPUs (Intel Xeon).", "r²SCAN+U single point with band energies, 3 runs (30 atoms, spin-polarised): from 82 s (16 k-points, bands at 16 k-points) to 4.2 min (96 k-points, bands at 11 k-points) on 16 vCPUs, summing to 7.0 min.", "r²SCAN+U+SOC single point with band energies, 2 runs (30 atoms, 16 k-points): 12 min (bands at 16 k-points) and 62 min (with a search for the band edges over many further k-points) on 16 vCPUs (Intel Xeon).", "Together these used 29 vCPU-hours."]}}